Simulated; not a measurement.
{"formula": "La2RuRh3Sb4", "space_group": "P-4m2", "property": "Mössbauer parameters", "of": {"nucleus": "99Ru"}, "method": {"name": "r²SCAN", "program": "dft", "known_error": "In our tests its isomer shifts missed 11 measured ones by 0.06 mm/s on average, of a range of 1.9."}, "notes": ["The parameters are for atoms at rest. Velocities are for the γ ray of 89.4 keV. The coupling is eQVzz, for the excited level's tabulated quadrupole moment Q of +231 mb (Stone, IAEA, INDC(NDS)-0833, 2021).", "The isomer shift is against Ru metal, from the density at the nucleus by a straight line that is fitted to the measured shifts of 11 sites. Four of those are complex ions, which we calculated in salts of our own choice. We haven't compared this nucleus's calculated couplings with measured ones.", "Spin–orbit coupling is left out, which can move the gradients at and beside Sb. In our tests it moved some heavy elements' by next to nothing, and Bi's in Bi₂Se₃ by over half."], "structure": {"cell": {"a": 4.527, "c": 10.574}, "sites": [["La", "2g", 0, 0.5, 0.2491], ["Ru", "1a", 0, 0, 0], ["Rh", "1b", 0.5, 0.5, 0], ["Rh", "2g", 0, 0.5, 0.623], ["Sb", "1c", 0.5, 0.5, 0.5], ["Sb", "1d", 0, 0, 0.5], ["Sb", "2g", 0, 0.5, 0.8689]], "relaxed_in": "r²SCAN", "starting_structure": "a calculated one from the Alexandria database"}, "values": {"sites": {"Ru": {"isomer_shift_mm_per_s": -0.65, "quadrupole_coupling_mm_per_s": -0.52, "Vzz_1e21_V_per_m2": -6.74, "asymmetry": 0, "Vzz_axis": "along c"}}}, "ground_state": {"method": "r²SCAN", "program": "dft", "energy_above_hull_meV_per_atom": 18, "magnetic_order": "none"}, "notes_on_the_results": {"notes": ["By Löwdin's projections, Ru's d orbitals hold 7.57 electrons, and dxy + dx²−y² − (dxz + dyz)/2 − dz² is −0.22, with z along the axis of Vzz. These counts move charge from anions to cations, so they compare only between sites with like neighbours, and to about 0.03 electron. A positive imbalance makes Vzz more positive, but uneven p orbitals, which aren't counted, often outweigh it."]}, "run_times": {"this_property": ["r²SCAN single point with electric field gradients (10 atoms, 1,800 k-points): 31 s on 16 vCPUs (AMD EPYC).", "r²SCAN single point with electric field gradients (10 atoms, 864 k-points): 55 s on 4 vCPUs (AMD EPYC).", "r²SCAN single point (10 atoms, 384 k-points): 47 s on 4 vCPUs (AMD EPYC).", "Together these used 15 vCPU-minutes."]}}